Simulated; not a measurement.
{"formula": "TiRh", "space_group": "Cmcm", "property": "optical response and colour of a metal", "method": {"name": "r²SCAN", "program": "dft", "known_error": "In our tests on 21 metals, its reflectance near 633 nm missed the measured one by 4 percentage points in the median, but by 19 to 28 in copper, TiN and AuAl₂, and in an earlier test by 38 in VN."}, "notes": ["The spectrum is that of independent particles, without local fields or spin–orbit coupling. The free electrons' damping isn't calculated, but taken as 0.1 eV. The transitions between bands are smeared by 0.1 eV, and their lifetimes, which would smooth peaks and dips, are left out.", "A reflectance is a flat surface's at normal incidence, and the colour is that of its mirror reflection in daylight. They and ε are means over polarisations. The film is free-standing and has that mean ε, and the sunlight is AM1.5G. The sphere is far smaller than the wavelength, and a value for a range is a mean over photon energy. The dip is the lowest clear local minimum from 390 to 750 nm, and its place is only rough.", "The lowest plasmon is taken as the first energy at which ε₁ rises through zero with an ε₂ under 2, or under 5 if that zero is sharp. The strongest peak of energy loss can lie far higher. Over 8 eV ε₁ often grazes zero, so the plasmon can be many eV wide, and another zero could have counted. Its energy hasn't been tested against measurement."], "caution": "The crystal's structure or ground state is in some doubt; see the notes after the results.", "structure": {"cell": {"a": 3.026, "b": 18.694, "c": 4.264}, "sites": [["Ti", "4c", 0, 0.0603, 0.25], ["Ti", "4c", 0, 0.8035, 0.25], ["Rh", "4c", 0, 0.4425, 0.25], ["Rh", "4c", 0, 0.6692, 0.25]], "relaxed_in": "r²SCAN", "starting_structure": "a guess, made by putting other elements into another crystal's structure, and relaxing or resizing it with learned potentials"}, "values": {"unscreened_plasma_energy_of_free_electrons_eV": 2.5, "least_unscreened_plasma_energy_over_polarisations_eV": 1.27, "polarisation_of_plasmon_and_onset": "along a", "lowest_plasmon_eV": 11.15, "interband_onset_eV": null, "reflectance_percent": {"450 nm": 53, "550 nm": 50, "633 nm": 54, "650 nm": 55}, "permittivity_at_633_nm": {"ε1": 4.3, "ε2": 24}, "dip_in_reflectance": {"wavelength_nm": 520, "reflectance_percent": 49}, "interband_ε2": {"0.5 eV": 53, "0.75 eV": 49, "1 eV": 41, "1.25 eV": 43, "1.5 eV": 32, "2 eV": 23, "3 eV": 23, "5 eV": 12}, "colour_CIELAB": {"L*": 76, "a*": 4, "b*": -2, "C*": 5}, "sunlight_absorbed_by_an_opaque_piece_percent": 43, "daylight_through_a_10_nm_film_percent": 21, "width_of_hyperbolic_range_eV": 0.0, "absorption_of_a_small_sphere_in_water_um2_per_um3": {"400 to 700 nm": 9.4, "700 to 1350 nm": 3.8}, "mean_interband_ε2_from_800_to_2500_nm": 43}, "ground_state": {"method": "r²SCAN", "program": "dft", "energy_above_hull_meV_per_atom": 0, "magnetic_order": "none"}, "notes_on_the_results": {"notes": ["The free electrons' plasma energy is 2.50 eV (3.2 along a, 1.3 along b and 2.7 along c). The plasmon is given for light polarised along a, where the crystal conducts best. That polarisation's ε₁ first rises through zero at 0.74 eV, but with an ε₂ of 46 that is too damped to count as a plasmon. The lowest zero that is sharp, or has little loss, is the plasmon at 11.15 eV.", "Up to 8 eV, the mean ε₂ of the transitions between bands has a local peak of 25 at 3.6 eV. For light polarised along a, the ε₂ of the transitions between bands is already over 1 at 0.3 eV, the lowest energy that is looked at, so no onset is given. A clear window, in which it stays under 1 just above the plasmon, is looked for only where the plasmon lies under 5 eV.", "At 633 nm, depending on the polarisation, it reflects 52% along a, 54% along b and 55% along c, a contrast of 2 points by the unrounded values.", "The absorption of a small sphere of it in water has no strong, clear peak between 0.5 and 5 eV, but rises to 38 μm² per μm³ by 5 eV. The sphere's plasmon needs ε₁ near −3.5 and a small ε₂.", "From 0.3 eV, the lowest energy that is looked at, to 0.74 eV, ε₁ is negative for one polarisation and positive for another, and that is the widest of several such stretches. But to count as hyperbolic it has to be larger in size than ε₂ in both, and no such range is 0.05 eV wide. Within that stretch it comes nearest at 0.30 eV, where ε is −76 + 135i along a, 60 + 46i along b and −9.9 + 77i along c.", "The remaining notes are on the crystal's structure and ground state.", "Learned potentials relaxed some other structures of this formula and put them higher, and DFT didn't calculate them, so one may still be lower."]}, "run_times": {"this_property": ["r²SCAN single point with independent-particle optics (8 atoms, 560 k-points, 280-point k-mesh for the optics, 138 bands, k·p interpolation between the k-points): 69 s on 4 vCPUs (Intel Xeon)."]}}